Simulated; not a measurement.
{"formula": "Pb4ZrTi3O12", "space_group": "I4mm", "property": "point defect", "of": {"defect": "Bi on Pb's site"}, "method": {"name": "r²SCAN supercell at one k-point, searched from several starting structures in PBEsol, corrected for its size, and set against HSE06's band edges", "program": "VASP 6.6.1, with our DFT code for the band edges and the permittivity, and pydefect 0.10.1 for the correction", "known_error": "Twenty donors' levels were 0.15 eV from measured ones on average, but the seven deeper than 0.1 eV were 0.4 off and the worst 1.4; formation energies were 0.5 eV off for Schottky and Frenkel pairs, nearly all in halides, and a like calculation of neutral oxygen vacancies was 0.8 eV off."}, "notes": ["Charges from +1 to −1 were calculated, in a supercell of 80 atoms whose images lie 11.1 Å apart. There, at one mean-value k-point, away from Γ, VASP relaxed seven defect structures with PBEsol, and then, with r²SCAN, the best at each charge that the defect held. A relaxation stops, often at its first step in the second functional, once it is predicted to gain under 4 meV more in the first or 8 meV in the second, and that gain is counted. One that runs out of steps may have up to 50 meV left. The size correction (after Kumagai and Oba) uses a static permittivity of 20 to 99 by axis.", "Spin–orbit coupling is left out, and could move a level in the 6p shell of Bi by half an eV or more, though hardly one in its 6s shell.", "Only the nearest neighbours are listed, so longer bonds may be left out. In such a compound of Pb and Ti, HSE06's gap may be too wide as well as too narrow, and the levels' depths err with it. The edges' error also passes into the formation energies of charged states, and of those with a shallow or localised carrier.", "The remaining notes are on the crystal's structure and ground state.", "The gap in r²SCAN is typically 20 to 30% too narrow, by our tests."], "caution": "Some of these results are doubtful; see the notes after them.", "structure": {"cell": {"a": 7.869, "c": 8.669}, "sites": [["Pb", "8c", 0.241, 0.241, 0], ["Zr", "2a", 0, 0, 0.2853], ["Ti", "2a", 0, 0, 0.7703], ["Ti", "4b", 0, 0.5, 0.2744], ["O", "2a", 0, 0, 0.0594], ["O", "2a", 0, 0, 0.5675], ["O", "4b", 0, 0.5, 0.0734], ["O", "8d", 0.2482, 0, 0.8185], ["O", "8d", 0.2601, 0, 0.3261]], "relaxed_in": "r²SCAN", "starting_structure": "an ordered model of a disordered alloy, made by putting other elements into a structure from the Materials Project or the Crystallography Open Database and relaxing it with the learned potential PET-OMat"}, "values": {"host_band_gap_eV": 3.33, "stable_charges": [1], "further_charges_may_be_stable": true, "transition_levels": [], "formation_energy_with_fermi_level_at_valence_band_top_eV": {"+1": -1.73}, "formation_energy_with_fermi_level_in_mid_gap_eV": -0.06, "growth_for_these_energies": {"favours_the_defect": "most", "chemical_potentials_from_elements_at_0_K_eV": {"Bi": 0.0, "Pb": -0.34}, "in_equilibrium_with": ["the phases into which the crystal would decompose, in its place", "elemental Bi", "solid ZrO₂ from the Materials Project", "solid PbTiO₃ from the Materials Project", "solid Bi₁₂TiO₂₀ from the Materials Project"]}}, "ground_state": {"method": "r²SCAN", "program": "our DFT code", "energy_above_hull_meV_per_atom": 17, "magnetic_order": "none"}, "notes_on_the_results": {"notes": ["Aligned by the mean electrostatic potential, HSE06's valence-band top lies 0.39 eV below r²SCAN's, and its conduction-band bottom 0.53 eV above r²SCAN's, whose gap is 2.41 eV with the supercell's settings. These values leave out spin–orbit coupling, which narrows the ground state's gap by 0.02 eV. Unless it is said below, a deep level stays put while those edges move, so its depth changes by that edge's shift.", "It isn't known whether the defect can turn negative.", "At a charge of +1, it has 8 O at 2.24 to 3.04 Å, where Pb had 8 O at 2.46 to 2.94 Å. At a charge of 0 the defect has the localised electron. 71% of its orbital is on one Ti. The Ti's 6 bonds to O, of 1.77 to 2.47 Å, lengthen by between 0.04 and 0.07 Å.", "These energies put the crystal 17 meV per atom above its competing phases of other formulas, which is within the functional's error, so it is taken as level with them, which narrows the chemical potentials' range or fixes them.", "The following capture's numbers are only for information, and aren't settled, since the energy of one of its two charges isn't. At a charge of 0 the defect can capture a hole from the valence-band top, which frees 2.96 eV. The atoms then move, by 1.4 amu^½ Å in mass-weighted distance, and give 0.58 eV to phonons, so the emission peaks at 2.38 eV. Of that relaxation, 0.26 eV is the correction for the cell's size, mostly for the ions' polarisation beyond it. The motion and its forces are only those within the cell. By the forces that set off that motion, the phonons' mean energy is 80 meV, and so the Huang–Rhys factor is 7.3. That makes the band 0.51 eV wide at half its height in the cold, and 0.53 eV at 300 K. The two states' parabolas cross 2.4 eV up, which is the classical barrier to capture without light. Any error in HSE06's gap passes into these energies.", "An electron traps itself beside it by 0.37 eV, and in the perfect crystal by 0.26 eV, so the defect hardly binds it, and the energy and levels at a charge of 0 aren't counted.", "These numbers aren't settled, and are only for information. With the Fermi level at the valence-band top, the formation energy came out at 1.24 eV at a charge of 0. A localised carrier's energy is from an orbital of the distorted cell without it, and moves with its band edge from r²SCAN to HSE06. Counted from the valence-band top, the runs put the level (+1/0) at 2.96 eV.", "O₂ is taken as no richer than at 1000 K and 1 bar, and all else is at 0 K. With the Fermi level less than 1.73 eV above the valence-band top its energy is below zero, so it would form until it had pushed the Fermi level back."]}, "run_times": {"this_property": ["Our DFT code, r²SCAN single point (20 atoms, 32 k-points): 10 s on 4 vCPUs (AMD EPYC).", "Our DFT code, HSE06 single point (20 atoms, 32 k-points): 41 s on 16 vCPUs (AMD EPYC).", "Our DFT code, r²SCAN single point with band energies (20 atoms, 4×4×4 k-mesh, bands at 4 k-points): 15 s on 4 vCPUs (AMD EPYC).", "Our DFT code, r²SCAN DFPT Γ-point phonons, permittivity and Born charges with their ground state (20 atoms, 75 k-points, 75-point k-mesh for the density and further k-points of its own for the field's response): 69 s on 16 vCPUs (AMD EPYC).", "Our DFT code, r²SCAN DFPT Γ-point phonons with their ground state (20 atoms, 6×6×6 k-mesh): 2.3 min on 16 vCPUs (AMD EPYC).", "pydefect, finite-size charge corrections, 14 runs: 2 to 3 s each on 4 vCPUs, summing to 35 s.", "Its runs, timed or not, include those on the perfect crystal, and any on an element, but not those behind its hull of competing phases."]}}